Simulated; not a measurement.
{"formula": "BiCrO4F", "space_group": "C2/m", "property": "electronic permittivity and Born charges", "method": {"name": "HSE06 perturbation theory, with the ions held, on the structure from r²SCAN", "program": "dft", "known_error": "In our tests of HSE06 on 19 crystals without moments, the electronic permittivity was typically 2% from the measured one, and at worst 35% too low."}, "notes": ["The indices and the reflectance, at normal incidence, hold well below the gap and above the vibrations, and the polarisability is by Clausius and Mossotti's relation. A single permittivity is a mean over directions, and the single index and the reflectance follow from the mean electronic permittivity. The principal indices are listed lowest first, and the birefringence is their spread.", "Tensors have x along a and y in the plane of a and b, and a Born tensor is that of the atom at its site's listed position, with a row for each direction of the field. An element's sites are numbered in the structure's order.", "The structure's stability wasn't tested in HSE06.", "The values leave out spin–orbit coupling."], "structure": {"cell": {"a": 9.503, "b": 7.255, "c": 6.776, "beta": 106.58}, "sites": [["Bi", "4i", 0.2037, 0, 0.1262], ["Cr", "4i", 0.3495, 0, 0.7166], ["O", "4i", 0.2476, 0, 0.4778], ["O", "4i", 0.4801, 0, 0.2741], ["O", "8j", 0.1885, 0.3193, 0.1558], ["F", "4i", 0.0143, 0, 0.8213]], "relaxed_in": "r²SCAN", "starting_structure": "a calculated one from the Alexandria database"}, "values": {"electronic_permittivity": 4.04, "refractive_index": 2.01, "principal_refractive_indices": [1.947, 2.037, 2.045], "birefringence": 0.098, "reflectance_below_the_gap": 0.113, "electronic_polarisability_Å3_per_formula_unit": 13.5, "electronic_permittivity_tensor": [[3.83, 0, -0.1], [0, 4.18, 0], [-0.1, 0, 4.12]], "born_charges_e": [{"site": "Bi", "mean": 5.64, "tensor": [[5.43, 0, 0.64], [0, 5.9, 0], [0.19, 0, 5.57]]}, {"site": "Cr", "mean": 3.94, "tensor": [[3.78, 0, -0.46], [0, 3.84, 0], [0.3, 0, 4.21]]}, {"site": "O1", "mean": -1.96, "tensor": [[-0.53, 0, -0.36], [0, -0.44, 0], [-0.75, 0, -4.9]]}, {"site": "O2", "mean": -1.54, "tensor": [[-3.89, 0, -0.6], [0, -0.27, 0], [-0.37, 0, -0.46]]}, {"site": "O3", "mean": -2.24, "tensor": [[-1.06, 1.14, 0.72], [1.03, -4.2, -1.25], [0.77, -1.12, -1.47]]}, {"site": "F", "mean": -1.59, "tensor": [[-2.67, 0, -0.67], [0, -0.63, 0], [-0.92, 0, -1.47]]}]}, "ground_state": {"method": "r²SCAN", "program": "dft", "energy_above_hull_meV_per_atom": 0, "magnetic_order": "none"}, "notes_on_the_results": {"notes": ["The remaining notes are on the crystal's structure and ground state.", "Without spin–orbit coupling, a wide gap in r²SCAN of an oxide of Bi is typically within about 10% of the measured edge of absorption."]}, "run_times": {"this_property": ["HSE06 single point (14 atoms, 24 k-points): 14 s on 16 vCPUs (AMD EPYC).", "HSE06 DFPT permittivity and Born charges with their ground state (14 atoms, 24 k-points, further k-points of its own for the field's response): 71 s on 16 vCPUs (AMD EPYC).", "Together these used 23 vCPU-minutes."]}}